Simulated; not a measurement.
{"formula": "K2S2", "space_group": "P-62m", "property": "phonon spectrum", "method": {"name": "harmonic phonons by finite displacements in r²SCAN+rVV10", "program": "The DFT code for the forces and phonopy 4.13 for the interpolation, with our own scripts for the force constants and sums", "known_error": "In our tests of r²SCAN on insulators without moments, the highest optical frequency at Γ, without any longitudinal shift, was typically 1.3% from the measured one (91 crystals) and the entropy at 298 K 1.2% (62), with nine in ten within about 6 and 4%, but one soft polar mode was 30% too low."}, "notes": ["The force constants are from frozen waves at 4 distinct wavevectors, on a superlattice that is at least 11 Å across.", "The LO–TO splitting is from Born charges and ε∞ found by perturbation theory with r²SCAN.", "The sums over the modes are given whether or not the crystal survives to each temperature, and leave out anharmonicity and thermal expansion.", "An instability between the calculated wavevectors could be missed, as could a weak one to a uniform strain.", "The Debye temperature is that of a Debye spectrum with the same mean frequency, and can lie far from the usual one, which rests on the sound waves.", "The dispersion's lines are in the reciprocal axes of the conventional cell, and run from Γ up to the wave that doubles the primitive cell. A point with * is interpolated, which is least sure for the lowest branches, and can make a real mode imaginary. At ζ = 0 the longitudinal modes have their shift for that direction.", "The remaining notes are on the crystal's structure and ground state.", "The gap in r²SCAN+rVV10 is typically 20 to 30% too narrow, by our tests."], "structure": {"cell": {"a": 8.45, "c": 5.779}, "sites": [["K", "3f", 0.3074, 0, 0], ["K", "3g", 0.6422, 0, 0.5], ["S", "2e", 0, 0, 0.3164], ["S", "4h", "1/3", "2/3", 0.185]], "relaxed_in": "r²SCAN+rVV10", "starting_structure": "a calculated one from the Materials Project"}, "values": {"has_imaginary_modes": false, "highest_frequency_cm-1": 485, "optical_frequencies_at_gamma_cm-1": [83, 83, 94, 95, 95, 98, 105, 105, 111, 111, 114, 116, 124, 124, 129, 131, 131, 143, 152, 152, 159, 160, 160, 160, 165, 165, 179, 179, 185, 185, 460, 461, 483], "frequencies_at_zone_boundary_cm-1": {"M": [53, 54, 54, 57, 60, 73, 90, 92, 99, 100, 103, 110, 112, 119, 120, 121, 125, 126, 127, 128, 133, 135, 145, 158, 159, 165, 169, 170, 181, 184, 186, 206, 210, 460, 460, 483], "L": [56, 63, 70, 74, 74, 81, 84, 90, 94, 94, 95, 97, 119, 121, 124, 129, 131, 132, 139, 143, 149, 161, 163, 170, 172, 172, 176, 178, 179, 182, 183, 184, 185, 463, 463, 485], "A": [68, 68, 81, 81, 92, 93, 93, 94, 95, 95, 97, 100, 100, 103, 103, 122, 129, 137, 147, 150, 150, 158, 158, 160, 169, 171, 171, 178, 178, 186, 186, 187, 187, 463, 463, 485]}, "dispersion_cm-1": {"(ζ, 0, 0)": {"ζ = 0": [0, 0, 0, 83, 83, 94, 95, 95, 98, 105, 105, 111, 111, 114, 116, 124, 126, 129, 131, 131, 143, 152, 152, 159, 160, 160, 161, 165, 165, 179, 182, 185, 229, 460, 461, 483], "ζ = 1/4*": [25, 29, 49, 75, 78, 79, 85, 91, 96, 102, 108, 110, 113, 119, 120, 122, 124, 126, 130, 132, 141, 142, 148, 153, 157, 166, 167, 168, 178, 183, 184, 188, 223, 460, 461, 483], "ζ = 1/2": [53, 54, 54, 57, 60, 73, 90, 92, 99, 100, 103, 110, 112, 119, 120, 121, 125, 126, 127, 128, 133, 135, 145, 158, 159, 165, 169, 170, 181, 184, 186, 206, 210, 460, 460, 483]}, "(ζ, ζ, 0)": {"ζ = 0": [0, 0, 0, 83, 83, 94, 95, 95, 98, 105, 105, 111, 111, 114, 116, 124, 126, 129, 131, 131, 143, 152, 152, 159, 160, 160, 161, 165, 165, 179, 182, 185, 229, 460, 461, 483], "ζ = 1/3*": [48, 50, 50, 60, 63, 63, 98, 98, 105, 108, 108, 111, 112, 116, 116, 118, 118, 126, 129, 132, 132, 134, 134, 143, 163, 163, 169, 182, 182, 187, 199, 199, 203, 460, 460, 483], "ζ = 1/2": [53, 54, 54, 57, 60, 73, 90, 92, 99, 100, 103, 110, 112, 119, 120, 121, 125, 126, 127, 128, 133, 135, 145, 158, 159, 165, 169, 170, 181, 184, 186, 206, 210, 460, 460, 483]}, "(0, 0, ζ)": {"ζ = 0": [0, 0, 0, 83, 83, 94, 95, 95, 98, 105, 105, 111, 111, 114, 116, 124, 124, 131, 131, 138, 152, 152, 159, 160, 160, 160, 165, 165, 178, 179, 179, 185, 185, 460, 461, 483], "ζ = 1/4*": [40, 40, 55, 88, 88, 93, 97, 97, 98, 98, 105, 105, 106, 106, 107, 119, 125, 134, 146, 146, 154, 155, 155, 156, 162, 162, 176, 177, 177, 180, 180, 186, 186, 461, 462, 484], "ζ = 1/2": [68, 68, 81, 81, 92, 93, 93, 94, 95, 95, 97, 100, 100, 103, 103, 122, 129, 137, 147, 150, 150, 158, 158, 160, 169, 171, 171, 178, 178, 186, 186, 187, 187, 463, 463, 485]}}, "density_of_states": {"bin_width_cm-1": 25, "percent_of_modes": [0, 2, 9, 17, 16, 15, 16, 15, 1, 0, 0, 0, 0, 0, 0, 0, 0, 0, 6, 3]}, "mean_frequency_cm-1": 156, "mean_frequency_by_element_cm-1": {"K": 121, "S": 190}, "debye_temperature_of_the_mean_frequency_K": 299, "widest_gap_cm-1": 231, "branch_groups": [{"branches": 33, "range_cm-1": [0, 229], "kinetic_energy_percent": {"K": 55, "S": 45}}, {"branches": 2, "range_cm-1": [460, 463], "kinetic_energy_percent": {"S": 100}}, {"branches": 1, "range_cm-1": [483, 485], "kinetic_energy_percent": {"S": 100}}], "zero_point_energy_meV_per_atom": 28.9, "vibrational_free_energy_meV_per_atom": {"50 K": 28, "100 K": 23, "200 K": 1, "298 K": -32, "600 K": -176, "1000 K": -427}, "vibrational_entropy_J_per_K_mol_atoms": {"50 K": 4.5, "100 K": 13.8, "200 K": 27.7, "298 K": 36.8, "600 K": 53.6, "1000 K": 66.3}, "isochoric_heat_capacity_J_per_K_mol_atoms": {"50 K": 9.1, "100 K": 17.3, "200 K": 22.1, "298 K": 23.5, "600 K": 24.5, "1000 K": 24.8}, "isochoric_specific_heat_at_298_K_J_per_g_K": 0.66, "mean_on_site_force_constant_N_per_m": {"K": 38, "S": 101}, "rms_displacement_along_one_axis_at_298_K_Å": {"K": 0.147, "S": 0.142}, "rms_displacement_along_one_axis_at_0_K_Å": {"K": 0.064, "S": 0.064}, "rms_displacement_by_axis_at_298_K_Å": {"K": {"c": 0.153, "perpendicular to c": 0.143}, "S": {"c": 0.133, "perpendicular to c": 0.146}}}, "ground_state": {"method": "r²SCAN+rVV10", "program": "dft", "energy_above_hull_meV_per_atom": 0, "magnetic_order": "none"}, "notes_on_the_results": {"notes": ["The optical frequencies at Γ are without the shift of the longitudinal modes, which takes none above the highest.", "The zone's boundary is listed only where a wave doubles the cell. The softest mode there has 53% of its kinetic energy on K and 47% on S, and moves the atoms mostly perpendicular to c."]}, "run_times": {"this_property": ["r²SCAN+rVV10 single point (12 atoms, 96 k-points): 23 s on 4 vCPUs (AMD EPYC).", "r²SCAN+rVV10 single point, 33 runs: from 11 s (12 atoms, 96 k-points) to 30 s (24 atoms, 48 k-points) on 16 vCPUs (AMD EPYC), summing to 11 min.", "r²SCAN DFPT permittivity and Born charges with their ground state (12 atoms, 80 k-points, further k-points of its own for the field's response): 20 s on 16 vCPUs (AMD EPYC).", "phonopy, phonon spectrum and thermal properties from given force constants (12 atoms): 3 s on 4 vCPUs (AMD EPYC).", "phonopy, phonon density of states from given force constants (12 atoms): 2 s on 4 vCPUs (AMD EPYC).", "phonopy, phonon dispersion from given force constants (12 atoms): 2 s on 4 vCPUs (AMD EPYC).", "Together these used 3.0 vCPU-hours."]}}